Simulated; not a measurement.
{"formula": "CrCl3", "space_group": "R-3", "property": "electronic permittivity and Born charges", "method": {"name": "HSE06 perturbation theory, with the ions held, on the structure from r²SCAN+U+rVV10 (U = 1 eV on Cr), in its magnetic order", "program": "dft", "known_error": "In our tests of HSE06 on 15 magnetic insulators, beside four in which it gave no value or didn't finish, the electronic permittivity was typically 6% from the measured one, and no crystal's mean error was much over 10%, except in two compounds of Eu, whose values were 20 and 51% too high, but no tested crystal was made of layers or chains."}, "notes": ["The indices and the reflectance, at normal incidence, hold well below the gap and above the vibrations, and the polarisability is by Clausius and Mossotti's relation. A single permittivity is a mean over directions, and the single index and the reflectance follow from the mean electronic permittivity. The principal indices are listed lowest first, and the birefringence is their spread.", "Tensors have x along a and y in the plane of a and b, and a Born tensor is that of the atom at its site's listed position, with a row for each direction of the field.", "The structure's stability wasn't tested in HSE06.", "The remaining notes are on the crystal's structure and ground state.", "In our tests on five chlorides and bromides, the gap in r²SCAN with a U was up to 1.5 eV too narrow.", "r²SCAN+U+rVV10 can choose the wrong magnetic order, or give one to a crystal that really has none."], "caution": "The crystal's structure or ground state is in some doubt; see the notes after the results.", "values": {"electronic_permittivity": 3.72, "refractive_index": 1.93, "principal_refractive_indices": [1.772, 2.004, 2.004], "birefringence": 0.232, "reflectance_below_the_gap": 0.101, "electronic_polarisability_Å3_per_formula_unit": 10.1, "electronic_permittivity_tensor": [[4.01, 0, 0], [0, 4.01, 0], [0, 0, 3.14]], "born_charges_e": [{"site": "Cr", "mean": 2.62, "tensor": [[3.14, 0, 0], [0, 3.14, 0], [0, 0, 1.57]]}, {"site": "Cl", "mean": -0.87, "tensor": [[-1.35, -0.51, 0.17], [-0.51, -0.75, -0.28], [0.15, -0.24, -0.52]]}]}, "measured": ["Measured on CrCl3 (phase not stated): refractive index 1.64 (at 589 nm).", "Measured on CrCl3 (C2/m): refractive index 2 (at 589 nm, only one index listed)."], "structure": {"cell": {"a": 5.973, "c": 17.251}, "sites": [["Cr", "6c", 0, 0, 0.1665], ["Cl", "18f", 0.0007, 0.3532, 0.4226]], "relaxed_in": "r²SCAN+U+rVV10 (U = 1 eV on Cr)", "starting_structure": "a calculated one from the Materials Project"}, "ground_state": {"method": "r²SCAN+U+rVV10", "program": "dft", "energy_above_hull_meV_per_atom": 0, "magnetic_order": "ferromagnetic", "kind_of_order_is_decided_in_this_method": false}, "notes_on_the_results": {"notes": ["The remaining notes are on the crystal's structure and ground state.", "The magnetic order is undecided, since the lowest states are too close to rank with confidence.", "The gap depends on the order: in r²SCAN+U+rVV10 and on the same k-points, another state, with opposed spins and no net moment, has a gap that is 0.15 eV wider."]}, "run_times": {"this_property": ["HSE06 single point (8 atoms, 25 k-points, spin-polarised): 10 s on 16 vCPUs (Intel Xeon).", "HSE06 DFPT permittivity and Born charges with their ground state (8 atoms, 25 k-points, further k-points of its own for the field's response, spin-polarised): 3.0 min on 16 vCPUs (Intel Xeon).", "Together these used 50 vCPU-minutes."]}}